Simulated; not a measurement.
{"formula": "Ca2Fe2O5", "space_group": "Pnma", "property": "the elastic constants, and the bulk, shear and Young's moduli", "method": {"name": "small strains, starting from the crystal as relaxed in PBEsol", "program": "our DFT code", "run_in": "PBEsol", "as_run": ["Our DFT code strained the relaxed crystal, in PBEsol."], "in_general": "The cell is strained slightly along each independent direction, its atoms are relaxed, and the elastic constants are read from the stresses, in the ground state's own method and magnetic order. The moduli are Hill's means for a dense polycrystal at 0 K. They say how a perfect crystal gives at first, and nothing of when it yields or breaks. Our DFT code, VASP or ABINIT gives the forces and stresses, and our own scripts fit the constants to them. Outside our DFT code they also relax the atoms, and they correct VASP's stress for its cutoff.", "caveats": ["The ground state's runs didn't search the filling of the open d or f shell, so a state of lower energy, perhaps with a gap, may have been missed."]}, "notes": ["Our DFT code strained the relaxed crystal, in PBEsol."], "values": {"bulk_modulus_in_GPa": 130, "shear_modulus_in_GPa": 50, "Young's_modulus_in_GPa": 133}, "structure": {"cell": {"a": 5.391, "b": 14.609, "c": 5.505}, "sites": [["Ca", "8d", 0.0309, 0.1096, 0.4826], ["Fe", "4a", 0, 0, 0], ["Fe", "4c", 0.0526, 0.25, 0.9393], ["O", "4c", 0.3936, 0.25, 0.8671], ["O", "8d", 0.0267, 0.6397, 0.9241], ["O", "8d", 0.2246, 0.5188, 0.2738]], "relaxed_in": "PBEsol", "starting_structure": "a measured one from the Crystallography Open Database"}, "notes_on_the_results": {"notes": ["Elastic constants in GPa (atoms relaxed under strains of about 1%, x along a and y in the plane of a and b): C₁₁ = 187, C₁₂ = 95.9, C₁₃ = 91.6, C₂₂ = 196, C₂₃ = 106, C₃₃ = 199, C₄₄ = 60.8, C₅₅ = 39.6, C₆₆ = 57.9.", "A polycrystal, by Hill's mean: bulk modulus 130 GPa, shear modulus 50.2 GPa, Young's modulus 133 GPa, Poisson's ratio 0.33."]}, "run_times": {"this_calculation": ["Our DFT code, PBEsol relaxation in a fixed cell for the elastic constants, 7 runs (36 atoms, 400 k-points, spin-polarised): from 4.6 min (1 step) to 1.7 h (6 steps) on 16 vCPUs, summing to 3.9 h."]}}